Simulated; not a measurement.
{"formula": "IrP3O9", "space_group": "Cc", "property": "electric field gradients and quadrupole couplings", "method": {"name": "r²SCAN", "program": "dft", "known_error": "These runs use's own PAW data, which differ from the ground state's."}, "notes": ["The gradients are for atoms at rest. Vzz is the tensor's principal value of largest size. A coupling is the size of eQVzz/h, for the isotope's tabulated quadrupole moment Q (Stone, IAEA, INDC(NDS)-0833, 2021). A site's number counts its element's sites in the structure's order.", "Spin–orbit coupling is left out, which can move the gradients at and beside Ir. In our tests it moved some heavy elements' by next to nothing, and Bi's in Bi₂Se₃ by over half.", "The remaining notes are on the crystal's structure and ground state.", "A crystal with this formula and space group has been made, but this one began from another, predicted structure, and needn't have the same arrangement of atoms.", "In our tests on compounds of Rh, Ir, Pd, Pt or Au with oxygen or a halogen, the gap in r²SCAN was typically 30 to 50% narrower than HSE06's, which may itself be too wide.", "With spin–orbit coupling a gap in r²SCAN is usually too narrow, so it needn't be nearer the real one than the gap without."], "caution": "Some of these results are doubtful; see the notes after them.", "values": {"sites": {"Ir": {"Vzz_1e21_V_per_m2": 2.31, "asymmetry": 0.34, "Vzz_axis": "at 82° to its shortest bond (to O)", "isotope": "191Ir", "quadrupole_coupling_size_MHz": 45.5, "highest_NQR_line_MHz": 23.2}, "P1": {"Vzz_1e21_V_per_m2": -6.3, "asymmetry": 0.5}, "P2": {"Vzz_1e21_V_per_m2": -6.7, "asymmetry": 0.94}, "P3": {"Vzz_1e21_V_per_m2": -7.04, "asymmetry": 0.53}, "O1": {"Vzz_1e21_V_per_m2": 11.1, "asymmetry": 0.38, "isotope": "17O", "quadrupole_coupling_size_MHz": 6.86, "highest_NQR_line_MHz": 2.0}, "O2": {"Vzz_1e21_V_per_m2": 11.5, "asymmetry": 0.38, "isotope": "17O", "quadrupole_coupling_size_MHz": 7.14, "highest_NQR_line_MHz": 2.09}, "O3": {"Vzz_1e21_V_per_m2": 11.7, "asymmetry": 0.38, "isotope": "17O", "quadrupole_coupling_size_MHz": 7.27, "highest_NQR_line_MHz": 2.12}, "O4": {"Vzz_1e21_V_per_m2": 14.5, "asymmetry": 0.3, "isotope": "17O", "quadrupole_coupling_size_MHz": 8.99, "highest_NQR_line_MHz": 2.65}, "O5": {"Vzz_1e21_V_per_m2": 15.7, "asymmetry": 0.14, "isotope": "17O", "quadrupole_coupling_size_MHz": 9.71, "highest_NQR_line_MHz": 2.9}, "O6": {"Vzz_1e21_V_per_m2": 14.9, "asymmetry": 0.18, "isotope": "17O", "quadrupole_coupling_size_MHz": 9.21, "highest_NQR_line_MHz": 2.75}, "O7": {"Vzz_1e21_V_per_m2": 11.4, "asymmetry": 0.23, "isotope": "17O", "quadrupole_coupling_size_MHz": 7.07, "highest_NQR_line_MHz": 2.1}, "O8": {"Vzz_1e21_V_per_m2": 11.5, "asymmetry": 0.38, "isotope": "17O", "quadrupole_coupling_size_MHz": 7.12, "highest_NQR_line_MHz": 2.08}, "O9": {"Vzz_1e21_V_per_m2": 11.4, "asymmetry": 0.33, "isotope": "17O", "quadrupole_coupling_size_MHz": 7.07, "highest_NQR_line_MHz": 2.08}}}, "structure": {"cell": {"a": 13.112, "b": 6.528, "c": 9.347, "beta": 126.61}, "sites": [["Ir", "4a", 0, 0.2416, 0], ["P", "4a", 0.1365, 0.1012, 0.8199], ["P", "4a", 0.245, 0.4482, 0.7406], ["P", "4a", 0.3625, 0.0889, 0.6785], ["O", "4a", 0.0243, 0.1134, 0.8237], ["O", "4a", 0.1196, 0.0249, 0.1742], ["O", "4a", 0.1539, 0.417, 0.087], ["O", "4a", 0.1716, 0.3241, 0.798], ["O", "4a", 0.2623, 0.0384, 0.0056], ["O", "4a", 0.2853, 0.2893, 0.6539], ["O", "4a", 0.355, 0.4603, 0.4104], ["O", "4a", 0.3905, 0.0207, 0.3383], ["O", "4a", 0.4741, 0.1402, 0.6799]], "relaxed_in": "r²SCAN", "starting_structure": "a calculated one from the Alexandria database"}, "ground_state": {"method": "r²SCAN", "program": "dft", "energy_above_hull_meV_per_atom": 16, "magnetic_order": "none"}, "notes_on_the_results": {"notes": ["By Löwdin's projections in the DFT code, Ir's d orbitals hold 7.22 electrons, and dxy + dx²−y² − (dxz + dyz)/2 − dz² is +0.01, with z along the axis of Vzz. These counts move charge from anions to cations, so they compare only between sites with like neighbours, and to about 0.03 electron. A positive imbalance makes Vzz more positive, but uneven p orbitals, which aren't counted, often outweigh it.", "The gradient at Ir is less sure than the known error says.", "Where the asymmetry is near 1, Vzz's sign and axis say little.", "The remaining notes are on the crystal's structure and ground state.", "The crystal lies 16 meV per atom above another structure of this formula, one from the Materials Project in space group P-1."]}, "run_times": {"this_property": ["r²SCAN single point with electric field gradients (26 atoms, 120 k-points): 57 s on 4 vCPUs (Intel Xeon).", "r²SCAN single point (26 atoms, 120 k-points): 22 s on 16 vCPUs (AMD EPYC).", "Together these used 9.7 vCPU-minutes."]}}